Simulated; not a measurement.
{"formula": "Cu2BeGeS4", "space_group": "I-42m", "property": "surface energy and band edges", "of": {"face": "(1 1 0)", "terminations": ["BeGeS2, with Cu2S2 at 1.79 Å beneath it as cut", "Cu2S2, with BeGeS2 at 1.79 Å beneath it as cut"]}, "method": {"name": "r²SCAN on a slab", "program": "dft"}, "notes": ["The cut breaks 5.2 Cu–S (2.27 Å), 2.6 Be–S (2.14 Å) and 2.6 Ge–S (2.26 Å) bonds per nm², for the two new faces together.", "The slab's two sides differ, so its energy and stress are their means, and any pair of numbers is in the order of the terminations.", "The slab is bare and stoichiometric. A learned potential (PET-OMat) chose its cut.", "The remaining notes are on the crystal's structure and ground state.", "r²SCAN puts Cu's and Ag's filled d levels too high, so such a compound's gap is typically 0.6 to 1.1 eV too narrow, and can close."], "caution": "Some of these results are doubtful; see the notes after them.", "structure": {"cell": {"a": 5.072, "c": 10.663}, "sites": [["Cu", "4d", 0, 0.5, 0.25], ["Be", "2a", 0, 0, 0], ["Ge", "2b", 0, 0, 0.5], ["S", "8i", 0.2398, 0.2398, 0.1198]], "relaxed_in": "r²SCAN", "starting_structure": "a calculated one, made by putting other elements into a structure from the Materials Project or the Crystallography Open Database and relaxing it with the learned potential PET-OMat", "slab": {"atoms": 40, "thickness_A": 17.9, "surface_cell": {"a": 6.43, "b": 6.43, "gamma": 112.1}}}, "values": {"mean_surface_energy_J_per_m2": null, "ionisation_energy_eV": null, "electron_affinity_eV": null}, "ground_state": {"method": "r²SCAN", "program": "dft", "energy_above_hull_meV_per_atom": 26, "magnetic_order": "none"}, "notes_on_the_results": {"notes": ["As cut, the slab has an electric field inside, from a polar cut or from charge that passes between its sides, and it wasn't relaxed. Another termination of this face needn't have one. Such a field tilts a slab's levels, and makes its energy depend on its thickness. So its figures are unreliable, and none is given as a value."], "on_the_method": {"known_error": "None applies, since it gives no value."}}, "run_times": {"this_property": ["The learned potential PET-OMat, first guess at the structure, which DFT may not use (8 atoms): 12 s on 4 vCPUs (AMD EPYC).", "The learned potential PET-OMat, screening and relaxations of candidate slabs, 5 runs (at most 128 atoms): from 53 s (1 face) to 4.9 min (13 faces) on 16 vCPUs (AMD EPYC), summing to 10 min.", "r²SCAN single point, 12 runs (cell with vacuum): from 20 s (32 atoms, 36 k-points) to 5.2 min (80 atoms, 64 k-points) on 16 vCPUs (AMD EPYC), summing to 19 min.", "r²SCAN single point, 10 runs: from 18 s (8 atoms, 250 k-points) to 3.9 min (8 atoms, 2,496 k-points) on 4 vCPUs, summing to 9.8 min.", "r²SCAN relaxation in a fixed cell, 4 runs (cell with vacuum): from 11 s (24 atoms, 25 k-points, 5 steps) to 1.9 min (80 atoms, 10 k-points, 5 steps) on 16 vCPUs (AMD EPYC), summing to 3.2 min.", "r²SCAN single point with band energies, 2 runs (cell with vacuum): 51 s (32 atoms, 36 k-points, bands at 28 k-points) and 3.4 min (80 atoms, 18 k-points, bands at 18 k-points) on 16 vCPUs (AMD EPYC).", "r²SCAN single point with band energies (8 atoms, 147 k-points, bands at 1 k-point): 10 s on 4 vCPUs (AMD EPYC).", "HSE06 single point with band energies (8 atoms, 147 k-points, bands at 1 k-point): 34 s on 16 vCPUs (AMD EPYC).", "HSE06 single point, 2 runs (cell with vacuum): 6.0 min (24 atoms, 16 k-points) and 3.9 h (48 atoms, 8 k-points) on 16 vCPUs (AMD EPYC).", "Together these used 74 vCPU-hours.", "These runs were for 6 cuts of its faces together."]}}